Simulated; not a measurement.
{"formula": "PrOs2Si2", "space_group": "I4/mmm", "property": "Bader charges", "method": {"name": "r²SCAN, with Bader's analysis of the density", "program": "our DFT code", "known_error": "In our tests on ten compounds of lanthanides with 4f in the core, our DFT code's charge on the lanthanide was 0.03 to 0.08 e higher than VASP's, and no other element's differed by more."}, "notes": ["A Bader charge is not an oxidation state: in a salt it's usually smaller, and in an alloy it also counts how the atoms share the space.", "Our own script averages the atoms' charges, and gives any maximum of the density on a bond between two like atoms of a non-metal or metalloid to those atoms.", "Electrons between the atoms, as in an electride, count as an atom's unless the density has a maximum there.", "The values leave out spin–orbit coupling.", "The remaining notes are on the crystal's structure and ground state.", "Pr is calculated as trivalent, with its 4f electrons held in the core, so their moment and levels are left out. Its PAW file is pslibrary's, regenerated with an added f projector that was set by agreement with VASP.", "The ground state's values with spin–orbit coupling are our DFT code's without it, plus the changes that VASP finds in r²SCAN, since our DFT code can't add it with our PAW files that hold 4f electrons in the core."], "structure": {"cell": {"a": 4.208, "c": 9.938}, "sites": [["Pr", "2a", 0, 0, 0], ["Os", "4d", 0, 0.5, 0.25], ["Si", "4e", 0, 0, 0.3645]], "relaxed_in": "r²SCAN", "starting_structure": "a measured one from the Crystallography Open Database"}, "values": {"mean_charges_e": {"Pr": 1.65, "Os": -1.44, "Si": 0.62}, "mean_basin_volumes_Å3": {"Pr": 18.8, "Os": 21.7, "Si": 12.9}}, "ground_state": {"method": "r²SCAN", "program": "our DFT code", "energy_above_hull_meV_per_atom": 0, "magnetic_order_without_4f_moments": "none"}, "run_times": {"this_property": ["Our DFT code, r²SCAN single point with Bader charges (5 atoms, 972 k-points): 32 s on 4 vCPUs (AMD EPYC)."]}}